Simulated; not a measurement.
{"material": "amorphous In₀.₆Si₀.₄O₁.₇ on GaN", "family": "amorphous insulators on GaN and silicon carbide", "design": {"channel": "GaN", "host": "In", "guest": "Si", "share": 0.4, "nitrogen": 0}, "what": "one periodic stack of amorphous In₀.₆Si₀.₄O₁.₇ and GaN(0001), with two interfaces", "formula": "Ga120In28H18N120O89Si19", "method": "Quenched from the melt with the learned potential PET-MAD, and partly relaxed in r²SCAN with the channel's inner planes held. The barriers use this stack's line-up, HSE06 edges for the channel, and dielectric-dependent PBE0 edges for the vibrating glass. The channel is two mirrored halves, whose backs are capped with hydrogen and face each other across a gap.", "check_against_measurements": {"summary": "Barriers for holes were compared with 18 photoemission values from three groups, mostly of simple oxides on GaN. A change of insulator within one group's values was 0.63 eV off, against 1.03 eV for predicting no change, but among the metal oxides alone it was hardly better than predicting no change. Barriers for electrons failed the same check (1.6 eV off, no better than no change), and oxynitrides, the interface's own dipole and the other properties are unchecked.", "properties": {"barrier for holes": {"bar": "missed, with an error in a change of 0.63 eV, where 0.5 was allowed and predicting no change gives 1.03", "least_change_taken_as_resolved": "0.65 eV"}}, "failed": {"barrier for electrons": "an error in a change of 1.63 eV, against a bar of 0.50 and 1.60 for predicting no change"}}, "known_limit": "Against 12 measured cases on GaN and SiC, ten of this method's conduction edges were within about 0.8 eV, as often high as low. MgO's was about 3 eV too low, and that of an oxide of Al and Ti 1.5 eV too high. So a change in the barrier for electrons between insulators was no better than predicting none.", "caveats": ["By our own rule, a cell is partly crystallised if its cations' strongest Bragg peak is over half a perfect crystal's. Glassy ones have 0.15 to 0.4 of it, and some lie between.", "The hybrid's gaps of these glasses can miss those of real films by about 2 eV either way. Silica's is 9.9 eV against a measured 8.9 (Afanas'ev and Stesmans, 2000), and MgO's barriers on GaN are 2.3 eV for holes and 0.1 for electrons, against a measured 1.2 and 2.8 (Supardan and colleagues, 2019)."], "quench_ps": 14.1, "partly_crystallised": false, "strongest_bragg_peak_of_the_cations": 0.186, "barriers_ev": {"electrons": -0.035, "holes": 1.462}, "r2scan_gap_at_one_k_point_ev": 1.523, "largest_force_left_ev_angstrom": 0.686, "structure_from_learned_potential": {"lattice_angstrom": [[9.567, 5.524, 0.0], [-9.567, 5.524, 0.0], [0.0, 0.0, 47.368]], "sites_fractional": [["Ga", 0.003, 0.498, 0.5907], ["Ga", 0.1657, 0.8256, 0.5926], ["Ga", 0.0005, 0.9937, 0.5916], ["Ga", 0.1699, 0.3334, 0.591], ["Ga", 0.3301, 0.667, 0.5914], ["Ga", 0.3319, 0.1679, 0.5901], ["Ga", 0.5043, 0.5015, 0.5919], ["Ga", 0.6672, 0.8356, 0.5926], ["Ga", 0.5033, 0.0014, 0.5921], ["Ga", 0.6628, 0.3274, 0.5955], ["Ga", 0.8322, 0.6624, 0.5925], ["Ga", 0.8406, 0.1694, 0.5928], ["N", 0.1658, 0.6647, 0.5768], ["N", 0.3325, 0.9978, 0.58], ["N", 0.1627, 0.1634, 0.5777], ["N", 0.338, 0.5028, 0.5788], ["N", 0.4997, 0.8338, 0.5788], ["N", 0.5048, 0.3349, 0.5785], ["N", 0.6679, 0.6683, 0.5792], ["N", 0.8352, 0.9996, 0.5789], ["N", 0.6708, 0.1682, 0.5797], ["N", 0.8301, 0.4923, 0.5803], ["N", 0.0004, 0.8269, 0.5786], ["N", 0.0045, 0.3332, 0.5777], ["Ga", 0.1666, 0.6667, 0.5367], ["Ga", 0.3329, 0.9989, 0.5379], ["Ga", 0.1655, 0.1661, 0.537], ["Ga", 0.3341, 0.5007, 0.5375], ["Ga", 0.5001, 0.8334, 0.5376], ["Ga", 0.5018, 0.3341, 0.5375], ["Ga", 0.6669, 0.6672, 0.5378], ["Ga", 0.8336, 0.0001, 0.5378], ["Ga", 0.6677, 0.1677, 0.5381], ["Ga", 0.8322, 0.4982, 0.5383], ["Ga", 0.0001, 0.8322, 0.5376], ["Ga", 0.0004, 0.333, 0.5371], ["N", 0.0, 0.5, 0.524], ["N", 0.1667, 0.8333, 0.524], ["N", 0.0, 0.0, 0.524], ["N", 0.1667, 0.3333, 0.524], ["N", 0.3333, 0.6667, 0.524], ["N", 0.3333, 0.1667, 0.524], ["N", 0.5, 0.5, 0.524], ["N", 0.6667, 0.8333, 0.524], ["N", 0.5, 0.0, 0.524], ["N", 0.6667, 0.3333, 0.524], ["N", 0.8333, 0.6667, 0.524], ["N", 0.8333, 0.1667, 0.524], ["Ga", 0.0, 0.5, 0.4827], ["Ga", 0.1667, 0.8333, 0.4827], ["Ga", 0.0, 0.0, 0.4827], ["Ga", 0.1667, 0.3333, 0.4827], ["Ga", 0.3333, 0.6667, 0.4827], ["Ga", 0.3333, 0.1667, 0.4827], ["Ga", 0.5, 0.5, 0.4827], ["Ga", 0.6667, 0.8333, 0.4827], ["Ga", 0.5, 0.0, 0.4827], ["Ga", 0.6667, 0.3333, 0.4827], ["Ga", 0.8333, 0.6667, 0.4827], ["Ga", 0.8333, 0.1667, 0.4827], ["N", 0.1667, 0.6667, 0.4692], ["N", 0.3333, 1.0, 0.4692], ["N", 0.1667, 0.1667, 0.4692], ["N", 0.3333, 0.5, 0.4692], ["N", 0.5, 0.8333, 0.4692], ["N", 0.5, 0.3333, 0.4692], ["N", 0.6667, 0.6667, 0.4692], ["N", 0.8333, 1.0, 0.4692], ["N", 0.6667, 0.1667, 0.4692], ["N", 0.8333, 0.5, 0.4692], ["N", 0.0, 0.8333, 0.4692], ["N", 1.0, 0.3333, 0.4692], ["Ga", 0.1667, 0.6667, 0.4278], ["Ga", 0.3333, 1.0, 0.4278], ["Ga", 0.1667, 0.1667, 0.4278], ["Ga", 0.3333, 0.5, 0.4278], ["Ga", 0.5, 0.8333, 0.4278], ["Ga", 0.5, 0.3333, 0.4278], ["Ga", 0.6667, 0.6667, 0.4278], ["Ga", 0.8333, 1.0, 0.4278], ["Ga", 0.6667, 0.1667, 0.4278], ["Ga", 0.8333, 0.5, 0.4278], ["Ga", 0.0, 0.8333, 0.4278], ["Ga", 1.0, 0.3333, 0.4278], ["N", 0.0, 0.5, 0.4143], ["N", 0.1667, 0.8333, 0.4143], ["N", 0.0, 0.0, 0.4143], ["N", 0.1667, 0.3333, 0.4143], ["N", 0.3333, 0.6667, 0.4143], ["N", 0.3333, 0.1667, 0.4143], ["N", 0.5, 0.5, 0.4143], ["N", 0.6667, 0.8333, 0.4143], ["N", 0.5, 0.0, 0.4143], ["N", 0.6667, 0.3333, 0.4143], ["N", 0.8333, 0.6667, 0.4143], ["N", 0.8333, 0.1667, 0.4143], ["Ga", 0.0, 0.5, 0.373], ["Ga", 0.1667, 0.8333, 0.373], ["Ga", 0.0, 0.0, 0.373], ["Ga", 0.1667, 0.3333, 0.373], ["Ga", 0.3333, 0.6667, 0.373], ["Ga", 0.3333, 0.1667, 0.373], ["Ga", 0.5, 0.5, 0.373], ["Ga", 0.6667, 0.8333, 0.373], ["Ga", 0.5, 0.0, 0.373], ["Ga", 0.6667, 0.3333, 0.373], ["Ga", 0.8333, 0.6667, 0.373], ["Ga", 0.8333, 0.1667, 0.373], ["N", 0.1667, 0.6667, 0.3595], ["N", 0.3333, 1.0, 0.3595], ["N", 0.1667, 0.1667, 0.3595], ["N", 0.3333, 0.5, 0.3595], ["N", 0.5, 0.8333, 0.3595], ["N", 0.5, 0.3333, 0.3595], ["N", 0.6667, 0.6667, 0.3595], ["N", 0.8333, 1.0, 0.3595], ["N", 0.6667, 0.1667, 0.3595], ["N", 0.8333, 0.5, 0.3595], ["N", 0.0, 0.8333, 0.3595], ["N", 1.0, 0.3333, 0.3595], ["H", 0.3333, 1.0, 0.338], ["H", 0.1667, 0.1667, 0.338], ["H", 0.3333, 0.5, 0.338], ["H", 0.5, 0.8333, 0.338], ["H", 0.6667, 0.6667, 0.338], ["H", 0.6667, 0.1667, 0.338], ["H", 0.8333, 0.5, 0.338], ["H", 0.0, 0.8333, 0.338], ["H", 1.0, 0.3333, 0.338], ["Ga", 0.003, 0.5005, 0.9953], ["Ga", 0.1703, 0.8359, 0.9991], ["Ga", 0.0059, 0.0102, 0.0009], ["Ga", 0.1771, 0.3374, 0.997], ["Ga", 0.3351, 0.6708, 0.0007], ["Ga", 0.3329, 0.1674, 0.0012], ["Ga", 0.5054, 0.5046, 0.0029], ["Ga", 0.6715, 0.8374, 0.9987], ["Ga", 0.5011, 0.001, 0.0012], ["Ga", 0.6648, 0.3291, 0.9992], ["Ga", 0.8355, 0.6663, 0.0001], ["Ga", 0.8399, 0.1714, 0.9995], ["N", 0.1639, 0.6657, 0.0129], ["N", 0.3356, 0.0004, 0.0143], ["N", 0.1703, 0.1739, 0.0145], ["N", 0.3361, 0.5041, 0.0133], ["N", 0.5059, 0.8366, 0.0135], ["N", 0.502, 0.3348, 0.0142], ["N", 0.6728, 0.673, 0.0139], ["N", 0.835, 0.0023, 0.0139], ["N", 0.6674, 0.1666, 0.0136], ["N", 0.8349, 0.4975, 0.0117], ["N", 0.003, 0.8367, 0.0122], ["N", 0.0108, 0.34, 0.0114], ["Ga", 0.1652, 0.6657, 0.0539], ["Ga", 0.3335, 0.9995, 0.055], ["Ga", 0.1672, 0.1684, 0.055], ["Ga", 0.3325, 0.4998, 0.0546], ["Ga", 0.5014, 0.8339, 0.0547], ["Ga", 0.5006, 0.333, 0.055], ["Ga", 0.6682, 0.6686, 0.0549], ["Ga", 0.8332, 0.0003, 0.0546], ["Ga", 0.6669, 0.1667, 0.0546], ["Ga", 0.8342, 0.4992, 0.0536], ["Ga", 0.001, 0.834, 0.0541], ["Ga", 0.0025, 0.3352, 0.0532], ["N", 0.0, 0.5, 0.0683], ["N", 0.1667, 0.8333, 0.0683], ["N", 0.0, 0.0, 0.0683], ["N", 0.1667, 0.3333, 0.0683], ["N", 0.3333, 0.6667, 0.0683], ["N", 0.3333, 0.1667, 0.0683], ["N", 0.5, 0.5, 0.0683], ["N", 0.6667, 0.8333, 0.0683], ["N", 0.5, 0.0, 0.0683], ["N", 0.6667, 0.3333, 0.0683], ["N", 0.8333, 0.6667, 0.0683], ["N", 0.8333, 0.1667, 0.0683], ["Ga", 0.0, 0.5, 0.1097], ["Ga", 0.1667, 0.8333, 0.1097], ["Ga", 0.0, 0.0, 0.1097], ["Ga", 0.1667, 0.3333, 0.1097], ["Ga", 0.3333, 0.6667, 0.1097], ["Ga", 0.3333, 0.1667, 0.1097], ["Ga", 0.5, 0.5, 0.1097], ["Ga", 0.6667, 0.8333, 0.1097], ["Ga", 0.5, 0.0, 0.1097], ["Ga", 0.6667, 0.3333, 0.1097], ["Ga", 0.8333, 0.6667, 0.1097], ["Ga", 0.8333, 0.1667, 0.1097], ["N", 0.1667, 0.6667, 0.1232], ["N", 0.3333, 1.0, 0.1232], ["N", 0.1667, 0.1667, 0.1232], ["N", 0.3333, 0.5, 0.1232], ["N", 0.5, 0.8333, 0.1232], ["N", 0.5, 0.3333, 0.1232], ["N", 0.6667, 0.6667, 0.1232], ["N", 0.8333, 1.0, 0.1232], ["N", 0.6667, 0.1667, 0.1232], ["N", 0.8333, 0.5, 0.1232], ["N", 0.0, 0.8333, 0.1232], ["N", 1.0, 0.3333, 0.1232], ["Ga", 0.1667, 0.6667, 0.1645], ["Ga", 0.3333, 1.0, 0.1645], ["Ga", 0.1667, 0.1667, 0.1645], ["Ga", 0.3333, 0.5, 0.1645], ["Ga", 0.5, 0.8333, 0.1645], ["Ga", 0.5, 0.3333, 0.1645], ["Ga", 0.6667, 0.6667, 0.1645], ["Ga", 0.8333, 1.0, 0.1645], ["Ga", 0.6667, 0.1667, 0.1645], ["Ga", 0.8333, 0.5, 0.1645], ["Ga", 0.0, 0.8333, 0.1645], ["Ga", 1.0, 0.3333, 0.1645], ["N", 0.0, 0.5, 0.178], ["N", 0.1667, 0.8333, 0.178], ["N", 0.0, 0.0, 0.178], ["N", 0.1667, 0.3333, 0.178], ["N", 0.3333, 0.6667, 0.178], ["N", 0.3333, 0.1667, 0.178], ["N", 0.5, 0.5, 0.178], ["N", 0.6667, 0.8333, 0.178], ["N", 0.5, 0.0, 0.178], ["N", 0.6667, 0.3333, 0.178], ["N", 0.8333, 0.6667, 0.178], ["N", 0.8333, 0.1667, 0.178], ["Ga", 0.0, 0.5, 0.2193], ["Ga", 0.1667, 0.8333, 0.2193], ["Ga", 0.0, 0.0, 0.2193], ["Ga", 0.1667, 0.3333, 0.2193], ["Ga", 0.3333, 0.6667, 0.2193], ["Ga", 0.3333, 0.1667, 0.2193], ["Ga", 0.5, 0.5, 0.2193], ["Ga", 0.6667, 0.8333, 0.2193], ["Ga", 0.5, 0.0, 0.2193], ["Ga", 0.6667, 0.3333, 0.2193], ["Ga", 0.8333, 0.6667, 0.2193], ["Ga", 0.8333, 0.1667, 0.2193], ["N", 0.1667, 0.6667, 0.2328], ["N", 0.3333, 1.0, 0.2328], ["N", 0.1667, 0.1667, 0.2328], ["N", 0.3333, 0.5, 0.2328], ["N", 0.5, 0.8333, 0.2328], ["N", 0.5, 0.3333, 0.2328], ["N", 0.6667, 0.6667, 0.2328], ["N", 0.8333, 1.0, 0.2328], ["N", 0.6667, 0.1667, 0.2328], ["N", 0.8333, 0.5, 0.2328], ["N", 0.0, 0.8333, 0.2328], ["N", 1.0, 0.3333, 0.2328], ["H", 0.3333, 1.0, 0.2544], ["H", 0.1667, 0.1667, 0.2544], ["H", 0.3333, 0.5, 0.2544], ["H", 0.5, 0.8333, 0.2544], ["H", 0.6667, 0.6667, 0.2544], ["H", 0.6667, 0.1667, 0.2544], ["H", 0.8333, 0.5, 0.2544], ["H", 0.0, 0.8333, 0.2544], ["H", 1.0, 0.3333, 0.2544], ["O", 0.4917, 0.0686, 0.7726], ["O", 0.6886, 0.4275, 0.7883], ["In", 0.4853, 0.3496, 0.8792], ["Si", 0.7093, 0.7188, 0.7516], ["O", 0.7235, 0.841, 0.7302], ["O", 0.3793, 0.0909, 0.6663], ["O", 0.6241, 0.2973, 0.6365], ["O", 0.7271, 0.9706, 0.6851], ["Si", 0.1692, 0.1946, 0.8595], ["O", 0.6217, 0.4224, 0.8431], ["O", 0.462, 0.3164, 0.7528], ["Si", 0.3338, 0.8268, 0.9485], ["O", 0.0042, 0.5089, 0.9564], ["O", 0.3301, 0.2074, 0.6267], ["O", 0.247, 0.5512, 0.7425], ["O", 0.4291, 0.9172, 0.7241], ["O", 0.5767, 0.241, 0.8981], ["O", 0.684, 0.0794, 0.7416], ["O", 0.9502, 0.2028, 0.7409], ["O", 0.3091, 0.6794, 0.8592], ["In", 0.8665, 0.5921, 0.8776], ["O", 0.2898, 0.0803, 0.9092], ["In", 0.8612, 0.0143, 0.6508], ["O", 0.5196, 0.5239, 0.9642], ["In", 0.3782, 0.4585, 0.7483], ["O", 0.053, 0.921, 0.6902], ["O", 0.584, 0.1152, 0.6849], ["Si", 0.4009, 0.0062, 0.6955], ["O", 0.442, 0.3581, 0.9238], ["O", 0.8573, 0.415, 0.7335], ["O", 0.826, 0.6629, 0.9606], ["O", 0.8377, 0.1917, 0.9623], ["Si", 0.1443, 0.6433, 0.648], ["Si", 0.9964, 0.5074, 0.9227], ["O", 0.8302, 0.4061, 0.9099], ["O", 0.3078, 0.1455, 0.9638], ["O", 0.0893, 0.4693, 0.9035], ["O", 0.586, 0.5755, 0.7371], ["O", 0.5771, 0.8219, 0.8773], ["O", 0.7415, 0.9891, 0.8016], ["O", 0.3356, 0.1469, 0.804], ["O", 0.7413, 0.7385, 0.6788], ["O", 0.1701, 0.2582, 0.8905], ["O", 0.3143, 0.0597, 0.7159], ["In", 0.1597, 0.1391, 0.9312], ["In", 0.0433, 0.5009, 0.7616], ["O", 0.3445, 0.3321, 0.6759], ["O", 0.4367, 0.5001, 0.8641], ["In", 0.0536, 0.3511, 0.6577], ["O", 0.4846, 0.9849, 0.9588], ["O", 0.6939, 0.5736, 0.8986], ["In", 0.6317, 0.678, 0.8686], ["O", 0.8488, 0.7625, 0.8562], ["Si", 0.9208, 0.5099, 0.7006], ["In", 0.1939, 0.1424, 0.6944], ["Si", 0.0025, 0.885, 0.8451], ["O", 0.0595, 0.6403, 0.7209], ["In", 0.8191, 0.1558, 0.7772], ["Si", 0.3875, 0.4524, 0.9421], ["O", 0.2122, 0.3583, 0.6299], ["In", 0.9803, 0.795, 0.6555], ["O", 0.1344, 0.777, 0.631], ["In", 0.2711, 0.5027, 0.8868], ["O", 0.315, 0.1897, 0.8564], ["O", 0.6657, 0.7355, 0.7834], ["O", 0.2141, 0.2884, 0.7281], ["O", 0.815, 0.6416, 0.6308], ["In", 0.286, 0.6873, 0.7096], ["In", 0.684, 0.4391, 0.7447], ["Si", 0.4689, 0.82, 0.8542], ["In", 0.3296, 0.0186, 0.8375], ["O", 0.329, 0.8342, 0.915], ["O", 0.6632, 0.8587, 0.6309], ["In", 0.4872, 0.8303, 0.6538], ["O", 0.1699, 0.4961, 0.8013], ["O", 0.1684, 0.8822, 0.7632], ["Si", 0.7295, 0.254, 0.891], ["In", 0.0321, 0.8327, 0.7295], ["O", 0.129, 0.8709, 0.8604], ["In", 0.8096, 0.1704, 0.7065], ["O", 0.8967, 0.3477, 0.7915], ["O", 0.6348, 0.3116, 0.9603], ["O", 0.0196, 0.8636, 0.8111], ["O", 0.2026, 0.841, 0.9607], ["O", 0.5134, 0.8401, 0.7692], ["O", 0.9897, 0.9599, 0.63], ["In", 0.6726, 0.4881, 0.9391], ["Si", 0.6703, 0.8099, 0.6975], ["O", 0.9132, 0.3652, 0.6862], ["Si", 0.0854, 0.1888, 0.7489], ["O", 0.0056, 0.9297, 0.9111], ["O", 0.0158, 0.1688, 0.6793], ["In", 0.692, 0.0303, 0.9409], ["O", 0.6911, 0.8554, 0.9583], ["O", 0.9578, 0.5625, 0.8438], ["O", 0.0742, 0.0405, 0.7444], ["O", 0.5183, 0.7749, 0.8239], ["O", 0.494, 0.484, 0.6327], ["O", 0.8822, 0.1907, 0.6305], ["Si", 0.5248, 0.9746, 0.7527], ["In", 0.4578, 0.1578, 0.9365], ["Si", 0.5339, 0.147, 0.6529], ["O", 0.0051, 0.0355, 0.9628], ["O", 0.1118, 0.2457, 0.7818], ["O", 0.7612, 0.4979, 0.6967], ["O", 0.0361, 0.0446, 0.8503], ["O", 0.7705, 0.282, 0.8586], ["O", 0.4657, 0.9625, 0.8519], ["In", 0.162, 0.868, 0.9058], ["O", 0.0019, 0.6214, 0.6704], ["In", 0.7911, 0.3972, 0.8225], ["O", 0.3947, 0.5664, 0.9212], ["Si", 0.2047, 0.3714, 0.8048], ["Si", 0.6093, 0.8385, 0.7955], ["In", 0.1546, 0.6306, 0.8295], ["Si", 0.107, 0.8052, 0.7932], ["Si", 0.3432, 0.3409, 0.6425], ["O", 0.3298, 0.8495, 0.6786], ["O", 0.2429, 0.8333, 0.812], ["O", 0.5256, 0.0239, 0.6316], ["O", 0.1963, 0.5665, 0.6723], ["In", 0.8672, 0.8496, 0.9426], ["O", 0.1731, 0.31, 0.8365], ["O", 0.235, 0.3491, 0.9576], ["O", 0.349, 0.705, 0.963], ["In", 0.4949, 0.3554, 0.8062], ["O", 0.0087, 0.6569, 0.9109], ["O", 0.0253, 0.6388, 0.7886], ["O", 0.8436, 0.6984, 0.7491], ["In", 0.6677, 0.5335, 0.6618], ["O", 0.3667, 0.4372, 0.794], ["O", 0.7281, 0.1187, 0.9031], ["O", 0.0479, 0.5013, 0.628], ["O", 0.3132, 0.7012, 0.6291], ["In", 0.33, 0.1006, 0.7609], ["O", 0.5013, 0.73, 0.6916]]}, "structure_after_r2scan": {"lattice_angstrom": [[9.567, 5.524, 0.0], [-9.567, 5.524, 0.0], [0.0, 0.0, 47.368]], "sites_fractional": [["Ga", 0.9986, 0.4984, 0.5904], ["Ga", 0.1635, 0.8276, 0.5919], ["Ga", 0.9967, 0.9962, 0.5925], ["Ga", 0.1662, 0.335, 0.5913], ["Ga", 0.3263, 0.6672, 0.5914], ["Ga", 0.3286, 0.1716, 0.5909], ["Ga", 0.5009, 0.5033, 0.592], ["Ga", 0.6634, 0.8376, 0.5936], ["Ga", 0.4995, 0.0029, 0.5926], ["Ga", 0.658, 0.327, 0.5959], ["Ga", 0.8289, 0.6651, 0.593], ["Ga", 0.8368, 0.1695, 0.5935], ["N", 0.1626, 0.6653, 0.5767], ["N", 0.3302, 0.0015, 0.5803], ["N", 0.1595, 0.1651, 0.5781], ["N", 0.3346, 0.5035, 0.5788], ["N", 0.4958, 0.835, 0.5792], ["N", 0.5016, 0.3368, 0.5788], ["N", 0.6646, 0.6705, 0.5796], ["N", 0.8313, 0.0001, 0.5792], ["N", 0.6673, 0.1684, 0.5801], ["N", 0.8259, 0.4944, 0.5808], ["N", 0.9976, 0.8297, 0.579], ["N", 0.0004, 0.3333, 0.578], ["Ga", 0.1663, 0.6666, 0.5366], ["Ga", 0.3328, 0.9999, 0.538], ["Ga", 0.165, 0.1662, 0.5372], ["Ga", 0.3337, 0.5007, 0.5375], ["Ga", 0.4999, 0.8337, 0.5378], ["Ga", 0.5014, 0.3343, 0.5377], ["Ga", 0.6665, 0.6677, 0.5379], ["Ga", 0.8331, 0.0002, 0.538], ["Ga", 0.6674, 0.1677, 0.5383], ["Ga", 0.8314, 0.4987, 0.5384], ["Ga", 0.9997, 0.8329, 0.5377], ["Ga", 1.0, 0.3328, 0.5372], ["N", 0.0, 0.5, 0.524], ["N", 0.1667, 0.8333, 0.524], ["N", 0.0, 0.0, 0.524], ["N", 0.1667, 0.3333, 0.524], ["N", 0.3333, 0.6667, 0.524], ["N", 0.3333, 0.1667, 0.524], ["N", 0.5, 0.5, 0.524], ["N", 0.6667, 0.8333, 0.524], ["N", 0.5, 0.0, 0.524], ["N", 0.6667, 0.3333, 0.524], ["N", 0.8333, 0.6667, 0.524], ["N", 0.8333, 0.1667, 0.524], ["Ga", 0.0, 0.5, 0.4827], ["Ga", 0.1667, 0.8333, 0.4827], ["Ga", 0.0, 0.0, 0.4827], ["Ga", 0.1667, 0.3333, 0.4827], ["Ga", 0.3333, 0.6667, 0.4827], ["Ga", 0.3333, 0.1667, 0.4827], ["Ga", 0.5, 0.5, 0.4827], ["Ga", 0.6667, 0.8333, 0.4827], ["Ga", 0.5, 0.0, 0.4827], ["Ga", 0.6667, 0.3333, 0.4827], ["Ga", 0.8333, 0.6667, 0.4827], ["Ga", 0.8333, 0.1667, 0.4827], ["N", 0.1667, 0.6667, 0.4692], ["N", 0.3333, 1.0, 0.4692], ["N", 0.1667, 0.1667, 0.4692], ["N", 0.3333, 0.5, 0.4692], ["N", 0.5, 0.8333, 0.4692], ["N", 0.5, 0.3333, 0.4692], ["N", 0.6667, 0.6667, 0.4692], ["N", 0.8333, 1.0, 0.4692], ["N", 0.6667, 0.1667, 0.4692], ["N", 0.8333, 0.5, 0.4692], ["N", 0.0, 0.8333, 0.4692], ["N", 1.0, 0.3333, 0.4692], ["Ga", 0.1667, 0.6667, 0.4278], ["Ga", 0.3333, 1.0, 0.4278], ["Ga", 0.1667, 0.1667, 0.4278], ["Ga", 0.3333, 0.5, 0.4278], ["Ga", 0.5, 0.8333, 0.4278], ["Ga", 0.5, 0.3333, 0.4278], ["Ga", 0.6667, 0.6667, 0.4278], ["Ga", 0.8333, 1.0, 0.4278], ["Ga", 0.6667, 0.1667, 0.4278], ["Ga", 0.8333, 0.5, 0.4278], ["Ga", 0.0, 0.8333, 0.4278], ["Ga", 1.0, 0.3333, 0.4278], ["N", 0.0, 0.5, 0.4143], ["N", 0.1667, 0.8333, 0.4143], ["N", 0.0, 0.0, 0.4143], ["N", 0.1667, 0.3333, 0.4143], ["N", 0.3333, 0.6667, 0.4143], ["N", 0.3333, 0.1667, 0.4143], ["N", 0.5, 0.5, 0.4143], ["N", 0.6667, 0.8333, 0.4143], ["N", 0.5, 0.0, 0.4143], ["N", 0.6667, 0.3333, 0.4143], ["N", 0.8333, 0.6667, 0.4143], ["N", 0.8333, 0.1667, 0.4143], ["Ga", 0.0, 0.5, 0.373], ["Ga", 0.1667, 0.8333, 0.373], ["Ga", 0.0, 0.0, 0.373], ["Ga", 0.1667, 0.3333, 0.373], ["Ga", 0.3333, 0.6667, 0.373], ["Ga", 0.3333, 0.1667, 0.373], ["Ga", 0.5, 0.5, 0.373], ["Ga", 0.6667, 0.8333, 0.373], ["Ga", 0.5, 0.0, 0.373], ["Ga", 0.6667, 0.3333, 0.373], ["Ga", 0.8333, 0.6667, 0.373], ["Ga", 0.8333, 0.1667, 0.373], ["N", 0.1667, 0.6667, 0.3595], ["N", 0.3333, 1.0, 0.3595], ["N", 0.1667, 0.1667, 0.3595], ["N", 0.3333, 0.5, 0.3595], ["N", 0.5, 0.8333, 0.3595], ["N", 0.5, 0.3333, 0.3595], ["N", 0.6667, 0.6667, 0.3595], ["N", 0.8333, 1.0, 0.3595], ["N", 0.6667, 0.1667, 0.3595], ["N", 0.8333, 0.5, 0.3595], ["N", 0.0, 0.8333, 0.3595], ["N", 1.0, 0.3333, 0.3595], ["H", 0.3333, 1.0, 0.338], ["H", 0.1667, 0.1667, 0.338], ["H", 0.3333, 0.5, 0.338], ["H", 0.5, 0.8333, 0.338], ["H", 0.6667, 0.6667, 0.338], ["H", 0.6667, 0.1667, 0.338], ["H", 0.8333, 0.5, 0.338], ["H", 0.0, 0.8333, 0.338], ["H", 1.0, 0.3333, 0.338], ["Ga", 0.0029, 0.5002, 0.9959], ["Ga", 0.1713, 0.8354, 0.9996], ["Ga", 0.0039, 0.0065, 0.0008], ["Ga", 0.178, 0.3376, 0.9968], ["Ga", 0.3357, 0.6706, 0.0], ["Ga", 0.3332, 0.1665, 0.0013], ["Ga", 0.506, 0.5048, 0.002], ["Ga", 0.6734, 0.836, 0.9984], ["Ga", 0.5028, 0.0007, 0.0016], ["Ga", 0.6656, 0.3291, 0.0004], ["Ga", 0.837, 0.665, 0.001], ["Ga", 0.8403, 0.1708, 0.0001], ["N", 0.1656, 0.6654, 0.013], ["N", 0.3373, 0.0008, 0.0144], ["N", 0.1697, 0.1727, 0.0138], ["N", 0.3368, 0.504, 0.0127], ["N", 0.5067, 0.8353, 0.0132], ["N", 0.5015, 0.3351, 0.0141], ["N", 0.6729, 0.6717, 0.0139], ["N", 0.835, 0.001, 0.014], ["N", 0.6684, 0.1661, 0.0141], ["N", 0.8358, 0.4962, 0.0126], ["N", 0.0044, 0.836, 0.0127], ["N", 0.0119, 0.3397, 0.0115], ["Ga", 0.1656, 0.6658, 0.054], ["Ga", 0.3337, 0.9998, 0.0551], ["Ga", 0.1668, 0.1683, 0.0548], ["Ga", 0.3325, 0.4999, 0.0543], ["Ga", 0.5015, 0.8335, 0.0546], ["Ga", 0.5003, 0.3333, 0.055], ["Ga", 0.6678, 0.6684, 0.0549], ["Ga", 0.8329, 0.9998, 0.0547], ["Ga", 0.6669, 0.1666, 0.055], ["Ga", 0.8344, 0.4991, 0.0541], ["Ga", 0.0011, 0.834, 0.0544], ["Ga", 0.0028, 0.3353, 0.0534], ["N", 0.0, 0.5, 0.0683], ["N", 0.1667, 0.8333, 0.0683], ["N", 0.0, 0.0, 0.0683], ["N", 0.1667, 0.3333, 0.0683], ["N", 0.3333, 0.6667, 0.0683], ["N", 0.3333, 0.1667, 0.0683], ["N", 0.5, 0.5, 0.0683], ["N", 0.6667, 0.8333, 0.0683], ["N", 0.5, 0.0, 0.0683], ["N", 0.6667, 0.3333, 0.0683], ["N", 0.8333, 0.6667, 0.0683], ["N", 0.8333, 0.1667, 0.0683], ["Ga", 0.0, 0.5, 0.1097], ["Ga", 0.1667, 0.8333, 0.1097], ["Ga", 0.0, 0.0, 0.1097], ["Ga", 0.1667, 0.3333, 0.1097], ["Ga", 0.3333, 0.6667, 0.1097], ["Ga", 0.3333, 0.1667, 0.1097], ["Ga", 0.5, 0.5, 0.1097], ["Ga", 0.6667, 0.8333, 0.1097], ["Ga", 0.5, 0.0, 0.1097], ["Ga", 0.6667, 0.3333, 0.1097], ["Ga", 0.8333, 0.6667, 0.1097], ["Ga", 0.8333, 0.1667, 0.1097], ["N", 0.1667, 0.6667, 0.1232], ["N", 0.3333, 1.0, 0.1232], ["N", 0.1667, 0.1667, 0.1232], ["N", 0.3333, 0.5, 0.1232], ["N", 0.5, 0.8333, 0.1232], ["N", 0.5, 0.3333, 0.1232], ["N", 0.6667, 0.6667, 0.1232], ["N", 0.8333, 1.0, 0.1232], ["N", 0.6667, 0.1667, 0.1232], ["N", 0.8333, 0.5, 0.1232], ["N", 0.0, 0.8333, 0.1232], ["N", 1.0, 0.3333, 0.1232], ["Ga", 0.1667, 0.6667, 0.1645], ["Ga", 0.3333, 1.0, 0.1645], ["Ga", 0.1667, 0.1667, 0.1645], ["Ga", 0.3333, 0.5, 0.1645], ["Ga", 0.5, 0.8333, 0.1645], ["Ga", 0.5, 0.3333, 0.1645], ["Ga", 0.6667, 0.6667, 0.1645], ["Ga", 0.8333, 1.0, 0.1645], ["Ga", 0.6667, 0.1667, 0.1645], ["Ga", 0.8333, 0.5, 0.1645], ["Ga", 0.0, 0.8333, 0.1645], ["Ga", 1.0, 0.3333, 0.1645], ["N", 0.0, 0.5, 0.178], ["N", 0.1667, 0.8333, 0.178], ["N", 0.0, 0.0, 0.178], ["N", 0.1667, 0.3333, 0.178], ["N", 0.3333, 0.6667, 0.178], ["N", 0.3333, 0.1667, 0.178], ["N", 0.5, 0.5, 0.178], ["N", 0.6667, 0.8333, 0.178], ["N", 0.5, 0.0, 0.178], ["N", 0.6667, 0.3333, 0.178], ["N", 0.8333, 0.6667, 0.178], ["N", 0.8333, 0.1667, 0.178], ["Ga", 0.0, 0.5, 0.2193], ["Ga", 0.1667, 0.8333, 0.2193], ["Ga", 0.0, 0.0, 0.2193], ["Ga", 0.1667, 0.3333, 0.2193], ["Ga", 0.3333, 0.6667, 0.2193], ["Ga", 0.3333, 0.1667, 0.2193], ["Ga", 0.5, 0.5, 0.2193], ["Ga", 0.6667, 0.8333, 0.2193], ["Ga", 0.5, 0.0, 0.2193], ["Ga", 0.6667, 0.3333, 0.2193], ["Ga", 0.8333, 0.6667, 0.2193], ["Ga", 0.8333, 0.1667, 0.2193], ["N", 0.1667, 0.6667, 0.2328], ["N", 0.3333, 1.0, 0.2328], ["N", 0.1667, 0.1667, 0.2328], ["N", 0.3333, 0.5, 0.2328], ["N", 0.5, 0.8333, 0.2328], ["N", 0.5, 0.3333, 0.2328], ["N", 0.6667, 0.6667, 0.2328], ["N", 0.8333, 1.0, 0.2328], ["N", 0.6667, 0.1667, 0.2328], ["N", 0.8333, 0.5, 0.2328], ["N", 0.0, 0.8333, 0.2328], ["N", 1.0, 0.3333, 0.2328], ["H", 0.3333, 1.0, 0.2544], ["H", 0.1667, 0.1667, 0.2544], ["H", 0.3333, 0.5, 0.2544], ["H", 0.5, 0.8333, 0.2544], ["H", 0.6667, 0.6667, 0.2544], ["H", 0.6667, 0.1667, 0.2544], ["H", 0.8333, 0.5, 0.2544], ["H", 0.0, 0.8333, 0.2544], ["H", 1.0, 0.3333, 0.2544], ["O", 0.4455, 0.0492, 0.779], ["O", 0.6683, 0.4618, 0.7942], ["In", 0.4306, 0.2779, 0.8796], ["Si", 0.6676, 0.7098, 0.7516], ["O", 0.69, 0.8433, 0.7332], ["O", 0.3567, 0.0867, 0.6662], ["O", 0.6102, 0.2908, 0.6358], ["O", 0.7213, 0.9981, 0.6892], ["Si", 0.1318, 0.161, 0.8582], ["O", 0.5413, 0.3031, 0.8406], ["O", 0.4551, 0.3237, 0.7554], ["Si", 0.3345, 0.8277, 0.9486], ["O", 0.0014, 0.5058, 0.9571], ["O", 0.3272, 0.2198, 0.6273], ["O", 0.2151, 0.5354, 0.7413], ["O", 0.4068, 0.9284, 0.7269], ["O", 0.5813, 0.238, 0.8998], ["O", 0.6552, 0.0882, 0.7471], ["O", 0.9345, 0.2307, 0.741], ["O", 0.2714, 0.6487, 0.8582], ["In", 0.8827, 0.6295, 0.8796], ["O", 0.3024, 0.0929, 0.9081], ["In", 0.849, 0.0126, 0.6539], ["O", 0.5199, 0.5246, 0.9632], ["In", 0.3457, 0.4447, 0.7473], ["O", 0.0452, 0.9212, 0.6909], ["O", 0.5613, 0.122, 0.6863], ["Si", 0.3823, 0.0087, 0.6967], ["O", 0.454, 0.3608, 0.9228], ["O", 0.8148, 0.4025, 0.7313], ["O", 0.8282, 0.6541, 0.9622], ["O", 0.8387, 0.1867, 0.963], ["Si", 0.137, 0.6413, 0.6474], ["Si", 0.9973, 0.5053, 0.9233], ["O", 0.8291, 0.4119, 0.9106], ["O", 0.31, 0.1427, 0.9637], ["O", 0.0825, 0.4494, 0.9061], ["O", 0.5481, 0.5735, 0.7352], ["O", 0.5384, 0.8009, 0.8767], ["O", 0.7083, 0.9738, 0.8034], ["O", 0.2916, 0.1513, 0.8007], ["O", 0.7344, 0.772, 0.6809], ["O", 0.1563, 0.2365, 0.8892], ["O", 0.3028, 0.0742, 0.7159], ["In", 0.1575, 0.1301, 0.9328], ["In", 0.0058, 0.4807, 0.7601], ["O", 0.3383, 0.3442, 0.6767], ["O", 0.4268, 0.4634, 0.864], ["In", 0.0373, 0.3481, 0.6579], ["O", 0.488, 0.9825, 0.9594], ["O", 0.7286, 0.6299, 0.907], ["In", 0.5899, 0.6512, 0.8797], ["O", 0.7965, 0.7415, 0.8549], ["Si", 0.9049, 0.518, 0.6979], ["In", 0.1868, 0.1448, 0.6912], ["Si", 0.9525, 0.8604, 0.8441], ["O", 0.0309, 0.628, 0.7214], ["In", 0.805, 0.1469, 0.7808], ["Si", 0.3932, 0.4512, 0.9402], ["O", 0.2048, 0.3657, 0.6303], ["In", 0.9909, 0.8084, 0.6543], ["O", 0.1361, 0.7805, 0.6304], ["In", 0.2485, 0.4694, 0.8845], ["O", 0.2588, 0.128, 0.8546], ["O", 0.6239, 0.718, 0.7838], ["O", 0.1896, 0.2432, 0.7338], ["O", 0.812, 0.6609, 0.6316], ["In", 0.2579, 0.6839, 0.7104], ["In", 0.6741, 0.4491, 0.7508], ["Si", 0.4287, 0.7953, 0.8538], ["In", 0.3461, 0.0322, 0.8262], ["O", 0.3363, 0.8474, 0.9152], ["O", 0.6535, 0.8627, 0.632], ["In", 0.4714, 0.8311, 0.6539], ["O", 0.1134, 0.4646, 0.8024], ["O", 0.1308, 0.8893, 0.7627], ["Si", 0.7345, 0.2552, 0.8919], ["In", 0.9861, 0.8326, 0.7301], ["O", 0.061, 0.8242, 0.8616], ["In", 0.7669, 0.1943, 0.7107], ["O", 0.838, 0.3369, 0.789], ["O", 0.6344, 0.3071, 0.9618], ["O", 0.9765, 0.8443, 0.8103], ["O", 0.2063, 0.8423, 0.9615], ["O", 0.4822, 0.835, 0.77], ["O", 0.9856, 0.9697, 0.6311], ["In", 0.6794, 0.4804, 0.9389], ["Si", 0.6553, 0.8349, 0.7], ["O", 0.8966, 0.3705, 0.6855], ["Si", 0.0368, 0.1673, 0.7491], ["O", 0.0186, 0.9293, 0.9117], ["O", 0.0204, 0.1721, 0.6781], ["In", 0.6979, 0.0251, 0.9411], ["O", 0.694, 0.849, 0.9579], ["O", 0.9216, 0.5495, 0.8441], ["O", 0.9696, 0.0052, 0.7451], ["O", 0.4738, 0.7591, 0.8229], ["O", 0.4887, 0.496, 0.6333], ["O", 0.8713, 0.1868, 0.6315], ["Si", 0.4957, 0.9748, 0.7563], ["In", 0.4635, 0.1513, 0.9378], ["Si", 0.5137, 0.1466, 0.6528], ["O", 0.9985, 0.0184, 0.9625], ["O", 0.0554, 0.215, 0.7835], ["O", 0.7597, 0.5254, 0.6937], ["O", 0.987, 0.02, 0.8504], ["O", 0.7723, 0.2757, 0.8593], ["O", 0.4133, 0.9331, 0.8527], ["In", 0.175, 0.8775, 0.9011], ["O", 0.0022, 0.6309, 0.6696], ["In", 0.7519, 0.3808, 0.825], ["O", 0.3986, 0.5584, 0.9166], ["Si", 0.159, 0.347, 0.8048], ["Si", 0.5748, 0.8251, 0.7962], ["In", 0.1176, 0.6207, 0.8288], ["Si", 0.0715, 0.7983, 0.7918], ["Si", 0.3375, 0.3527, 0.6431], ["O", 0.3134, 0.8515, 0.6807], ["O", 0.2059, 0.8262, 0.8111], ["O", 0.5067, 0.0197, 0.6327], ["O", 0.1856, 0.5652, 0.6726], ["In", 0.8645, 0.8299, 0.9405], ["O", 0.1462, 0.2876, 0.8366], ["O", 0.2399, 0.3483, 0.9558], ["O", 0.3477, 0.7016, 0.9619], ["In", 0.4608, 0.3587, 0.8065], ["O", 0.0266, 0.6596, 0.9111], ["O", 0.0015, 0.6329, 0.7858], ["O", 0.8017, 0.686, 0.7493], ["In", 0.6616, 0.5724, 0.6626], ["O", 0.3184, 0.4204, 0.7925], ["O", 0.7408, 0.1235, 0.9042], ["O", 0.0361, 0.5003, 0.6281], ["O", 0.3038, 0.6945, 0.6294], ["In", 0.3088, 0.1076, 0.7594], ["O", 0.488, 0.7486, 0.6928]]}, "definitions": "The barrier for holes is the channel's valence edge less the insulator's, and that for electrons is the insulator's conduction edge less the channel's. By our own rule, the glass's valence edge passes over one filled level for every 20 anions, which in oxides usually puts it 0.2 to 0.7 eV under the highest, and with nitrogen can put it further. Its conduction edge passes over up to as many empty levels that are spread over fewer than ten atoms.", "run_times": ["r²SCAN and HSE06 on the channel's crystal (4 atoms): 11 s on 16 vCPUs (Intel Xeon).", "melt, quench and vibrations of the glass with PET-MAD, 6 runs (116 atoms): 1,939 to 2,180 s each on 4 vCPUs (AMD EPYC).", "r²SCAN relaxation of the glass in the DFT code, 6 runs (116 atoms): 152 to 757 s each on 16 vCPUs (AMD EPYC, Intel Xeon).", "levels of the glass in the DFT code, once with HSE06 and twice with dielectric-dependent PBE0, 6 runs (116 atoms): 244 to 493 s each on 16 vCPUs (AMD EPYC, Intel Xeon).", "melt and quench of the insulator on the channel with PET-MAD, 10 runs (304 atoms): 893 to 2,188 s each on 16 vCPUs (AMD EPYC, Intel Xeon).", "r²SCAN relaxation of the stack in the DFT code, 10 runs (394 atoms): 337 to 1,380 s each on 16 vCPUs (AMD EPYC, Intel Xeon)."]}